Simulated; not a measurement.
{"formula": "Ta2C", "space_group": "P-3m1", "property": "relaxed structure and ground state", "method": {"name": "BLYP", "program": "dft", "in_general": "The crystal is relaxed with density functional theory in a plane-wave PAW code, using BLYP, a GGA functional, with spin. DFT starts from a learned potential's guess (PET-MAD or PET-OMat) where that lies near the starting structure, and from the starting structure too where the guess goes far. A few collinear magnetic orders are tried wherever a moment survives, and the relaxation keeps the starting symmetry unless such an order lowers it. All this is at 0 K, for perfectly ordered crystals, without zero-point energy, spin–orbit coupling, a Hubbard U or long-range dispersion forces."}, "structure": {"cell": {"a": 3.158, "c": 4.998}, "sites": [["Ta", "2d", "1/3", "2/3", 0.2536], ["C", "1a", 0, 0, 0]], "relaxed_in": "BLYP", "starting_structure": "a measured one from the Crystallography Open Database", "before_relaxation": {"space_group": "P-3m1", "cell": {"a": 3.106, "c": 4.946}, "sites": [["Ta", "2d", "1/3", "2/3", 0.252], ["C", "1a", 0, 0, 0]]}}, "values": {"volume_Å3_per_atom": 14.39, "density_g_per_cm3": 14.38, "formation_energy_eV_per_atom": -0.541, "band_gap_eV": 0.0, "magnetic_order": "none"}, "measured": ["Measured at an unlisted temperature: a = 3.106 Å and c = 4.946 Å (Zeitschrift für Kristallographie - New Crystal Structures 216, 329, 2001; COD 8101059). The relaxed volume is 4.5% larger. In the measured cell, the relaxed fractional coordinates put every atom within 0.01 Å of its measured place."], "notes_on_the_results": {"notes": ["Relaxed Ta₂C: space group P-3m1, 3 atoms in the primitive cell, 14.39 Å³ per atom, 14.38 g/cm³", "Neighbours: Ta has 3 C at 2.22 Å and 12 Ta (3 at 3.06, 3 at 3.12 and 6 at 3.16 Å). C has 6 Ta at 2.22 Å [CTa₆ octahedron].", "Formation energy: −0.541 eV per atom, from bcc Ta (space group Im-3m) and graphite (space group P6_3/mmc).", "Magnetism: no moments. No lower state came from starting with parallel spins.", "Band gap (BLYP): none, so it is a metal. Its electrons could fill whole bands, but these overlap the next by at least 0.73 eV. The density of states at the Fermi level, averaged over about 0.1 eV, is 0.23 per eV per atom."]}, "run_times": {"this_calculation": ["BLYP single point, 4 runs (3 atoms): from 4 s to 6 s (both of those: 847 k-points, spin-polarised, light settings) on 4 vCPUs (Intel Xeon), summing to 20 s.", "BLYP relaxation, 2 runs (3 atoms): 9 s (1,125 k-points, 6 steps) and 19 s (5,616 k-points, 5 steps) on 4 vCPUs (Intel Xeon).", "BLYP single point with band energies (3 atoms, 1,176 k-points, bands at 540 k-points): 9 s on 4 vCPUs (Intel Xeon).", "Together these used 3.8 vCPU-minutes."]}}